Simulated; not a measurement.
{"formula": "VNi2Pd6", "space_group": "C2/m", "property": "Bader charges", "method": {"name": "r²SCAN, with Bader's analysis of the density", "program": "our DFT code", "known_error": "In our tests on over 100 crystals, our DFT code's and VASP's mean charges of an element differed by 0.01 e in the median, and by about 0.3 e at most, in perchlorates, where our DFT code's match a calculation with all the electrons."}, "notes": ["Sites are numbered by element in the order of the structure's list, and are given only where an element's atoms differ by 0.05 e or more.", "A Bader charge is not an oxidation state: in a salt it's usually smaller, and in an alloy it also counts how the atoms share the space.", "Our own script averages the atoms' charges, and gives any maximum of the density on a bond between two like atoms of a non-metal or metalloid to those atoms.", "Electrons between the atoms, as in an electride, count as an atom's unless the density has a maximum there.", "The remaining notes are on the crystal's structure and ground state.", "r²SCAN can give a metal moments that are too large, or that the real one lacks, and can choose the wrong order."], "structure": {"cell": {"a": 8.427, "b": 3.872, "c": 7.988, "beta": 107.15}, "sites": [["V", "2a", 0, 0, 0], ["Ni", "4i", 0.3364, 0, 0.7805], ["Pd", "4i", 0.0013, 0, 0.6795], ["Pd", "4i", 0.3318, 0, 0.4439], ["Pd", "4i", 0.3356, 0, 0.1041]], "relaxed_in": "r²SCAN", "starting_structure": "a calculated one from the Alexandria database"}, "values": {"mean_charges_e": {"V": 1.27, "Ni": 0.15, "Pd": -0.26}, "charges_of_unlike_sites_e": {"Pd1": -0.24, "Pd2": -0.12, "Pd3": -0.43}, "mean_basin_volumes_Å3": {"V": 9.7, "Ni": 11.5, "Pd": 15.3}}, "ground_state": {"method": "r²SCAN", "program": "our DFT code", "energy_above_hull_meV_per_atom": 55, "magnetic_order": "ferrimagnetic"}, "run_times": {"this_property": ["Our DFT code, r²SCAN single point with Bader charges (9 atoms, 768 k-points, spin-polarised): 2.1 min on 16 vCPUs (Intel Xeon)."]}}